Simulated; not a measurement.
{"formula": "TlMnCl3", "space_group": "Pnma", "property": "lattice thermal conductivity", "of": {"temperature_K": 600}, "method": {"name": "the phonons' Boltzmann equation with three-phonon, four-phonon and isotope scattering but none by spins, and wave-like tunnelling between branches, on forces from r²SCAN+U+rVV10", "program": "The DFT code, phono3py 4.13 and FourPhonon 1.3, with our own scripts for the force constants", "known_error": "In our tests near 300 K, some in PBEsol, crystals that were too anharmonic for this method or had imaginary modes came out at 0.3 to 4 times the measured value."}, "notes": ["The crystal is taken as perfectly ordered, and any mixing of its elements on one kind of site, as in a solid solution, would usually lower the conductivity, and greatly if their masses differ widely.", "The forces are those of the antiferromagnetic state that was calculated, at 0 K. Heat that the spins carry is left out, and so is their scattering of phonons. That scattering would lower the lattice's part, above all where the spins are disordered. In our test at 300 K, MnF₂, MnO and MnTe, and NiO and Fe₂O₃ with a U, came out at 0.7 to 1.4 times their measured conductivities, but Cr₂O₃ at 3.4 times.", "Wavevectors q are in the reciprocal axes of the conventional cell.", "The vibrations are calculated without spin–orbit coupling, which can shift them with such heavy atoms.", "The remaining notes are on the crystal's structure and ground state.", "In our tests on five chlorides and bromides, the gap in r²SCAN with a U was up to 1.5 eV too narrow.", "With spin–orbit coupling a gap in r²SCAN+U+rVV10 is usually too narrow, so it needn't be nearer the real one than the gap without.", "r²SCAN+U+rVV10 can choose the wrong magnetic order, or give one to a crystal that really has none."], "caution": "Some of these results are doubtful; see the notes after them.", "values": {"conductivity_W_per_m_K": null}, "structure": {"cell": {"a": 8.848, "b": 3.807, "c": 14.618}, "sites": [["Tl", "4c", 0.0643, 0.25, 0.1752], ["Mn", "4c", 0.3367, 0.25, 0.9439], ["Cl", "4c", 0.2196, 0.25, 0.7925], ["Cl", "4c", 0.3264, 0.25, 0.5022], ["Cl", "4c", 0.4758, 0.25, 0.1002]], "relaxed_in": "r²SCAN+U+rVV10 (U = 1.7 eV on Mn)", "starting_structure": "a calculated one from the Materials Project"}, "ground_state": {"method": "r²SCAN+U+rVV10", "program": "dft", "energy_above_hull_meV_per_atom": 0, "magnetic_order": "antiferromagnetic", "kind_of_order_is_decided_in_this_method": false}, "notes_on_the_results": {"notes": ["The conductivity isn't settled, since in displacements as large as thermal motion's at 600 K the cubic forces are 34.0% of the harmonic ones, and we trust force constants of the lattice at rest only up to 30%. The fitted force constants give no imaginary phonon.", "Its phonons' widths are on average 15.6% of their frequencies, counting none as over 100%, where we trust this perturbation theory only up to 8%. The solution itself came to 0.47 W/(m K), as a mean over directions. That and the figures below may be far off, and count as no values. In our tests, crystals that were too anharmonic mostly came out at 0.4 to 0.9 times their measured conductivities, but CuI at 4 times. The force constants were fitted to the forces in 70 randomly displaced supercells, with Born charges found by perturbation theory with PBEsol+U, on the crystal as relaxed in that, with a U of 3.9 eV on Mn.", "By direction, the solution came to 0.38 W/(m K) along a, 0.65 along b and 0.37 along c.", "The heat capacity is 1.66 MJ/(m³ K). In displacements as large as classical thermal motion's, the cubic forces are 34% of the harmonic ones. The strongest bonds set that figure, which says little of a loosely held atom. Over all the modes, most of which carry little heat, the phonons' widths are on average 15.6% of their frequencies. Four-phonon collisions make 25% of the scattering of those that carry the heat.", "Half of the heat is carried by phonons below 24 cm⁻¹, and nine tenths below 135, in a spectrum that reaches 272. Half is carried by free paths of over 6.6 nm, in modes that hold 0.59% of the heat capacity. Half is carried by phonons that are faster than 1.4 km/s, and half by those that live longer than 4.6 ps. These medians follow whichever modes still carry the heat, so more scattering can raise them.", "By frequency, in steps of 20 cm⁻¹ from zero, the shares of the heat are 41, 27, 8, 5, 7, 2, 2, 2, 3 and 3%, with 3% above 200. By branch, counted from the lowest at each wavevector, the first 6 carry 23, 17, 13, 3, 10 and 1%, and the other 54 together 35%.", "These are the 8 modes with the largest shares of the heat on this mesh of 315 wavevectors, each with its number of equivalent wavevectors, its frequency, speed and lifetime, and their joint share: branch 3 at q = (0, 1/15, 0), ×2, 18 cm⁻¹, 2.8 km/s, 15 ps, 4.3%; branch 3 at q = (1/7, 0, 0), ×2, 14 cm⁻¹, 2.5 km/s, 19 ps, 3.8%; branch 1 at q = (0, 1/15, 0), ×2, 10 cm⁻¹, 1.7 km/s, 31 ps, 3.3%; branch 1 at q = (1/7, 1/15, 0), ×4, 11 cm⁻¹, 1.4 km/s, 24 ps, 2.8%; branch 1 at q = (1/7, 1/15, 1/3), ×8, 16 cm⁻¹, 1.4 km/s, 10 ps, 2.7%; branch 5 at q = (0, 1/15, 1/3), ×4, 28 cm⁻¹, 2.4 km/s, 5.6 ps, 2.6%; branch 5 at q = (1/7, 0, 1/3), ×4, 27 cm⁻¹, 2.6 km/s, 4.6 ps, 2.4%; branch 2 at q = (0, 0, 1/3), ×2, 13 cm⁻¹, 1.6 km/s, 17 ps, 2.2%. The modes nearest Γ also stand for the longer waves that the mesh misses, so their shares, and those of the lowest frequencies, depend on the mesh. The four-phonon rates are sampled at random, so the lifetime and share of a mode that is scattered mostly that way can be far off.", "It would be 18% higher without four-phonon scattering, the same with one isotope of each element, and the same by relaxation times, which treat every collision as resisting the flow. Tunnelling between modes gives 47% of it, or 0.22 W/(m K), which is left out of the shares of the heat above. Our own correction for the longest sound waves, which phono3py's mesh samples poorly, gives 9% of the conductivity. In grains of 100 nm, whose walls scatter every phonon, it is 0.44 W/(m K), or 94% as much. That includes 0.22 W/(m K) of tunnelling, which was calculated again with the walls' scattering added to the modes' widths. Of the heat in those grains, tunnelling aside, half is carried below 27 cm⁻¹ and nine tenths below 153, and the lowest three branches carry 47%. With tunnelling, the conductivity within such a grain is 0.35 W/(m K) along a, 0.61 along b and 0.34 along c. Tunnelling isn't calculated again for the mean values without four-phonon scattering and with one isotope of each element, but is held at 0.22 W/(m K).", "By the fitted force constants, the lowest optical mode at Γ is 27 cm⁻¹, moving the atoms mostly along a, with 94% of its kinetic energy on Tl; and the lowest mode of the waves that double the cell, at q = (0, 0, 1/2), is 17 cm⁻¹, moving the atoms mostly along a, with 65% of its kinetic energy on Tl, 23% on Cl and 12% on Mn. Under 40 cm⁻¹ the fit can be off by tens of cm⁻¹, and can hide a weak instability. A mode can be low because its atoms are heavy, so these shares needn't show which atom is held most loosely.", "At 600 K its phonons are strongly damped. Heat then also shifts their frequencies, which is left out, and can change the value by a third or more.", "A separate calculation of its harmonic spectrum, by frozen waves, found no imaginary mode at its own wavevectors.", "The remaining notes are on the crystal's structure and ground state.", "The magnetic order is undecided, since the lowest states are too close to rank with confidence.", "The gap depends on the order: in r²SCAN+U+rVV10 and on the same k-points, another state, with a net moment of 5.0 μB per formula unit, has a gap that is 0.15 eV narrower."]}, "run_times": {"this_property": ["Drawing of randomly displaced supercells: 2 s on 4 vCPUs (AMD EPYC).", "r²SCAN+U+rVV10 single point, 74 runs (spin-polarised): from 12 s (100 atoms, 1 k-point) to 52 s (100 atoms, 4 k-points) on 16 vCPUs, summing to 32 min.", "PBEsol+U single point (20 atoms, 20 k-points, spin-polarised): 17 s on 4 vCPUs (AMD EPYC).", "PBEsol+U relaxation, 2 runs (20 atoms, spin-polarised): 10 s (84 k-points, 2 steps) and 13 s (20 k-points, 6 steps) on 16 vCPUs (AMD EPYC).", "PBEsol+U single point with band energies, 4 runs (20 atoms, 84 k-points, spin-polarised): from 21 s (bands at 27 k-points) to 37 s (bands at 120 k-points) on 16 vCPUs (AMD EPYC), summing to 1.8 min.", "PBEsol+U DFPT permittivity and Born charges with their ground state (20 atoms, 20 k-points, further k-points of its own for the field's response, spin-polarised): 65 s on 16 vCPUs (AMD EPYC).", "phono3py and FourPhonon, phonon Boltzmann transport with three-phonon scattering and randomly sampled four-phonon processes, after a fit of force constants to given forces (20 atoms, 315 three-phonon q-points): 3.8 min on 16 vCPUs (AMD EPYC).", "Together these used 10 vCPU-hours."]}}